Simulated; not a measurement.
{"material": "GaN with Mg on 16.7% of the cation sites and Hf on 16.7% of the cation sites, stress-free", "wanted": "its permittivity, stiffness and piezoelectric constants", "series": ["GaN with 8 Mg on cation sites and 8 X on cation sites, in a cell of 48 formula units, stress-free: the element X changes", "GaN with n Mg on cation sites and n Hf on cation sites, in a cell of 48 formula units, stress-free: the number n changes", "GaN with 8 X on cation sites and 8 Hf on cation sites, in a cell of 48 formula units, stress-free: the element X changes"], "method": "Plane-wave PAW DFT in our DFT code, at 0 K, in a neutral periodic cell of 48 formula units, Ga32Mg8Hf8N48, with a smooth cutoff centred at 570 eV (510 in HSE06). Structures were searched with the learned potential PET-MAD, and relaxed on the forces of r²SCAN+rVV10. The cations are in one fixed quasi-random arrangement. The cell's a and c are relaxed, and it keeps its hexagonal shape. Values in r²SCAN, PBEsol, LDA and HSE06 are each relaxed again in that functional, on its own lattice. Gaps are between the last filled and the first empty level on four k-points that include Γ, after a search for lower electronic states. Optical permittivities and Born charges are by perturbation theory, on k-points that our DFT code refines. The ions' harmonic response, the stiffness and the Berry phases are by finite differences on a shifted 2×2×2 k-mesh, and in HSE06 on those four points.", "definitions": "Permittivities are relative and at fixed strain, stiffnesses are at fixed field, and piezoelectric constants are the proper ones. All are those of one domain, with no part from moving walls, hopping defects or a change of phase. Axis 3 is c, from a cation to the anion that it bonds along c, and the tensors are averaged about it. d33f = e33/C33 and e31f = e31 − e33·C13/C33 are a clamped film's, kt² = e33²/(e33² + ε₀·ε33·C33), and the sound speed is the longitudinal one at open circuit. The effective polar frequency is that at which one vibration with all the Born charges' strength would give the ions' part of the permittivity. The shifts are means along axis 3, for a field or a strain along it, and linearity is tested only there. Coordinations are Hoppe's effective ones.", "known_errors": ["Mean errors of r²SCAN+rVV10 against measurements at room temperature, with marks that were set beforehand: undoped wurtzites' stiffness, 5% on 15 values (mark 10%); undoped wurtzites' piezoelectric constants, 17% on 6 values (mark 20%); undoped wurtzites' static permittivity, 8% on 5 values (mark 15%); d33 in wurtzite alloys other than AlScN, 57% on 4 values (mark 30%), which misses; their gain in d33, 37% on 6 changes with doping (mark 50%); wurtzites' optical permittivity, 12% on 11 values (mark 10%) and 37% on 5 changes with doping (mark 50%), which misses.", "For GaN alone, the sizes were off by these amounts: static permittivity +0 to +1% (2 values); stiffness −2 to +5% (5 values); optical permittivity +1% (1 value).", "Most alloys' measured values are films' or resonators', and laboratories differ by up to about half, so that error may not all be the method's. Strained films, GaN's piezoelectric constants and hosts other than AlN, GaN and ZnO weren't checked against measurements.", "Against denser k-meshes, in three alloys, the semilocal permittivities, stiffnesses and e33 moved by 0.2% at most, and the shears' e by under 2%.", "In 8 polar cells VASP, along our DFT code's patterns of shifts, differed on average by 12.6% in the ions' part of ε33, 1.2% in e33 and 0.3% in C33.", "In 12 nitride alloys, the standard deviation between two or three quasi-random arrangements was 0 to 8% in e33, 1 to 12% in d33f and 0 to 5% in ε33."], "phases": {"wurtzite": {"static_permittivity_33": {"r²SCAN+rVV10": 12.33, "r²SCAN": 12.34, "PBEsol": 13.09, "LDA": 12.75, "HSE06": 12.19}, "static_permittivity_11": {"r²SCAN+rVV10": 10.16, "r²SCAN": 10.22, "PBEsol": 10.8, "LDA": 10.48, "HSE06": 9.91}, "optical_permittivity_33": {"r²SCAN+rVV10": 5.76, "r²SCAN": 5.74, "PBEsol": 6.32, "LDA": 6.19, "HSE06": 5.4}, "optical_permittivity_11": {"r²SCAN+rVV10": 5.57, "r²SCAN": 5.55, "PBEsol": 6.08, "LDA": 5.97, "HSE06": 5.23}, "e33_C_per_m2": {"r²SCAN+rVV10": 1.66, "r²SCAN": 1.55, "PBEsol": 1.6, "LDA": 1.72, "HSE06": 1.63}, "e31_C_per_m2": {"r²SCAN+rVV10": -0.51, "r²SCAN": -0.48, "PBEsol": -0.5, "LDA": -0.54, "HSE06": -0.49}, "e15_C_per_m2": {"r²SCAN+rVV10": -0.28, "r²SCAN": -0.25, "PBEsol": -0.27, "LDA": -0.3, "HSE06": -0.26}, "d33_pm_per_V": {"r²SCAN+rVV10": 10.1, "r²SCAN": 9.2, "PBEsol": 10.4, "LDA": 10.8, "HSE06": 9.8}, "d31_pm_per_V": {"r²SCAN+rVV10": -3.9, "r²SCAN": -3.6, "PBEsol": -4.1, "LDA": -4.2, "HSE06": -3.7}, "d15_pm_per_V": {"r²SCAN+rVV10": -3.5, "r²SCAN": -3.1, "PBEsol": -3.7, "LDA": -3.9, "HSE06": -3.1}, "d33f_pm_per_V": {"r²SCAN+rVV10": 6.58, "r²SCAN": 6.1, "PBEsol": 6.71, "LDA": 6.86, "HSE06": 6.52}, "e31f_C_per_m2": {"r²SCAN+rVV10": -1.25, "r²SCAN": -1.14, "PBEsol": -1.23, "LDA": -1.34, "HSE06": -1.2}, "thickness_coupling_kt2_percent": {"r²SCAN+rVV10": 9.1, "r²SCAN": 7.9, "PBEsol": 8.5, "LDA": 9.5, "HSE06": 9.0}, "C33_GPa": {"r²SCAN+rVV10": 253, "r²SCAN": 253, "PBEsol": 239, "LDA": 251, "HSE06": 251}, "C11_GPa": {"r²SCAN+rVV10": 288, "r²SCAN": 286, "PBEsol": 271, "LDA": 288, "HSE06": 290}, "C12_GPa": {"r²SCAN+rVV10": 133, "r²SCAN": 128, "PBEsol": 126, "LDA": 135, "HSE06": 129}, "C13_GPa": {"r²SCAN+rVV10": 113, "r²SCAN": 109, "PBEsol": 108, "LDA": 116, "HSE06": 110}, "C44_GPa": {"r²SCAN+rVV10": 79, "r²SCAN": 80, "PBEsol": 74, "LDA": 77, "HSE06": 82}, "sound_speed_along_c_km_per_s": {"r²SCAN+rVV10": 6.56, "r²SCAN": 6.55, "PBEsol": 6.37, "LDA": 6.48, "HSE06": 6.55}, "gap_eV": {"r²SCAN+rVV10": 2.1, "r²SCAN": 2.1, "PBEsol": 1.63, "LDA": 1.81, "HSE06": 2.88}, "lattice_constants_A": {"r²SCAN+rVV10": [3.278, 5.208], "r²SCAN": [3.285, 5.224], "PBEsol": [3.282, 5.218], "LDA": [3.252, 5.17], "HSE06": [3.287, 5.214]}, "what_explains_them_in_r²SCAN+rVV10": {"c_over_a": 1.589, "mean_u": 0.3832, "least_and_most_buckling_of_a_column_A": [0.46, 0.69], "volume_per_cation_site_A3": 24.24, "density_g_per_cm3": 6.46, "by_element": {"Ga": {"coordination": 3.9, "bond_A": 1.955, "bader_charge_e": 1.65, "born_charge_11_33_e": [2.69, 2.8], "shift_against_N_pm_per_MV_per_cm": 0.27, "shift_against_N_pm_per_percent_of_strain": 0.87}, "Mg": {"coordination": 4.0, "bond_A": 2.063, "bader_charge_e": 1.7, "born_charge_11_33_e": [1.88, 2.04], "shift_against_N_pm_per_MV_per_cm": 0.29, "shift_against_N_pm_per_percent_of_strain": 1.31}, "Hf": {"coordination": 4.0, "bond_A": 2.042, "bader_charge_e": 2.33, "born_charge_11_33_e": [3.51, 3.97], "shift_against_N_pm_per_MV_per_cm": 0.4, "shift_against_N_pm_per_percent_of_strain": 2.41}, "N": {"coordination": 3.9, "bond_A": 1.985, "bader_charge_e": -1.77, "born_charge_11_33_e": [-2.69, -2.87]}}, "largest_shear_stress_that_the_held_shape_leaves_GPa": 0.3, "effective_polar_frequency_11_33_per_cm": [532, 472], "ions'_part_of_the_permittivity_33": {"linear": 6.57, "between fields of ±1 MV/cm": 6.58}, "with_the_ions_clamped": {"e33_C_per_m2": -0.77, "C33_GPa": 390}, "ions'_part_of_e33_C_per_m2": {"linear": 2.43, "between strains of ±0.5%": 2.43}}}}, "changes": {"from": "GaN, stress-free", "the wurtzite phase's static permittivity along c": {"r²SCAN+rVV10": 1.79, "r²SCAN": 1.71, "PBEsol": 1.9, "LDA": 2.05, "HSE06": 1.91, "methods_agree_on_the_sign": "yes"}, "the wurtzite phase's e33, in C/m²": {"r²SCAN+rVV10": 0.87, "r²SCAN": 0.82, "PBEsol": 0.85, "LDA": 0.91, "HSE06": 0.86, "methods_agree_on_the_sign": "yes"}, "the wurtzite phase's d33 with its plane clamped, in pm/V": {"r²SCAN+rVV10": 4.62, "r²SCAN": 4.28, "PBEsol": 4.75, "LDA": 4.88, "HSE06": 4.6, "methods_agree_on_the_sign": "yes"}, "the wurtzite phase's thickness coupling kt², in %": {"r²SCAN+rVV10": 7.5, "r²SCAN": 6.5, "PBEsol": 7.0, "LDA": 7.8, "HSE06": 7.4, "methods_agree_on_the_sign": "yes"}, "the wurtzite phase's C33, in GPa": {"r²SCAN+rVV10": -151, "r²SCAN": -146, "PBEsol": -143, "LDA": -158, "HSE06": -150, "methods_agree_on_the_sign": "yes"}}, "r²SCAN+rVV10_structure_of_the_wurtzite_phase": {"cell_A": [[9.835, 0.0, 0.0], [0.0, 11.356, 0.0], [0.0, 0.0, 10.417]], "fractional_positions": {"Ga": "0.9941 0.0060 0.9971; 0.1683 0.2417 0.0015; 0.0034 0.1619 0.2501; 0.9951 0.0048 0.5027; 0.1632 0.2483 0.5034; 0.0002 0.1689 0.7495; 0.1689 0.4106 0.7476; 0.9946 0.6714 0.2563; 0.1633 0.9292 0.2519; 0.9977 0.4958 0.5116; 0.9919 0.6679 0.7457; 0.1675 0.9287 0.7503; 0.3289 0.1653 0.2558; 0.5025 0.4058 0.2549; 0.5040 0.2435 0.5080; 0.3369 0.4957 0.0030; 0.5058 0.7544 0.9904; 0.5028 0.9271 0.2550; 0.5112 0.7589 0.5090; 0.4979 0.9155 0.7510; 0.8321 0.2403 0.9952; 0.6672 0.1578 0.2550; 0.6682 0.9978 0.5033; 0.8329 0.2438 0.5052; 0.6672 0.1627 0.7454; 0.8276 0.4120 0.7472; 0.6600 0.5006 0.9919; 0.8337 0.9231 0.2528; 0.6718 0.4999 0.5100; 0.8307 0.7555 0.5060; 0.6688 0.6680 0.7520; 0.8355 0.9220 0.7539", "Mg": "0.1673 0.4084 0.2487; 0.3367 0.0012 0.9988; 0.3368 0.0048 0.4969; 0.3330 0.1620 0.7431; 0.5021 0.4151 0.7455; 0.3386 0.6658 0.7576; 0.6686 0.9951 0.9954; 0.8279 0.7586 0.9945", "Hf": "0.9983 0.4958 0.9887; 0.1577 0.7597 0.9895; 0.1648 0.7566 0.5076; 0.5009 0.2483 0.9950; 0.3339 0.6702 0.2327; 0.3338 0.4953 0.4962; 0.8353 0.4094 0.2505; 0.6702 0.6689 0.2468", "N": "0.9974 0.0012 0.1886; 0.1639 0.2398 0.1878; 0.9973 0.1676 0.4383; 0.1558 0.4164 0.4456; 0.9992 0.0050 0.6883; 0.1568 0.2522 0.6879; 0.0001 0.1716 0.9384; 0.1753 0.4122 0.9415; 0.9966 0.5083 0.1865; 0.1541 0.7573 0.1922; 0.9942 0.6625 0.4457; 0.1533 0.9205 0.4376; 0.9973 0.4987 0.7010; 0.1579 0.7541 0.7032; 0.9942 0.6639 0.9331; 0.1577 0.9279 0.9376; 0.3336 0.9998 0.2025; 0.5028 0.2446 0.1963; 0.3328 0.1816 0.4407; 0.5146 0.4129 0.4418; 0.3337 0.9882 0.6900; 0.5099 0.2449 0.6898; 0.3299 0.1721 0.9419; 0.4978 0.4221 0.9453; 0.3444 0.4946 0.1975; 0.5050 0.7604 0.1870; 0.3389 0.6728 0.4344; 0.5111 0.9131 0.4391; 0.3240 0.4977 0.6860; 0.5095 0.7491 0.6903; 0.3332 0.6646 0.9677; 0.4997 0.9087 0.9352; 0.6685 0.9993 0.1957; 0.8333 0.2400 0.1871; 0.6698 0.1643 0.4416; 0.8346 0.4145 0.4469; 0.6691 0.9977 0.6895; 0.8339 0.2490 0.6905; 0.6726 0.1675 0.9329; 0.8222 0.4096 0.9417; 0.6638 0.4936 0.1879; 0.8389 0.7562 0.1971; 0.6704 0.6650 0.4433; 0.8350 0.9172 0.4421; 0.6764 0.5057 0.6920; 0.8328 0.7535 0.6917; 0.6619 0.6615 0.9427; 0.8434 0.9230 0.9350"}}, "run_times": ["one phase's search with PET-MAD, and its r²SCAN+rVV10 relaxations in our DFT code, 2 runs (96 atoms): 219 to 232 s each on 8 vCPUs (AMD EPYC).", "r²SCAN+rVV10 relaxations and responses to fields and strains, for 1 phase, in our DFT code (96 atoms): 146 s on one H200.", "the phases relaxed again in r²SCAN, in our DFT code, with steps from PET-MAD (96 atoms): 85 s on 8 vCPUs (AMD EPYC).", "r²SCAN relaxations and responses to fields and strains, for 1 phase, in our DFT code (96 atoms): 94 s on one H200.", "the phases relaxed again in PBEsol, in our DFT code, with steps from PET-MAD (96 atoms): 55 s on 8 vCPUs (AMD EPYC).", "PBEsol relaxations and responses to fields and strains, for 1 phase, in our DFT code (96 atoms): 87 s on one H200.", "the phases relaxed again in LDA, in our DFT code, with steps from PET-MAD (96 atoms): 62 s on 8 vCPUs (AMD EPYC).", "LDA relaxations and responses to fields and strains, for 1 phase, in our DFT code (96 atoms): 90 s on one H200.", "HSE06 relaxations and responses to fields and strains, for 1 phase, in our DFT code (96 atoms): 256 s on one H200."]}